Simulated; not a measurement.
{"formula": "ScMg5", "space_group": "Cmmm", "property": "Bader charges", "method": {"name": "r²SCAN, with Bader's analysis of the density", "program": "our DFT code", "known_error": "In our tests on over 100 crystals, our DFT code's and VASP's mean charges of an element differed by 0.01 e in the median, and by about 0.3 e at most, in perchlorates, where our DFT code's match a calculation with all the electrons."}, "notes": ["Sites are numbered by element in the order of the structure's list, and are given only where an element's atoms differ by 0.05 e or more.", "A Bader charge is not an oxidation state: in a salt it's usually smaller, and in an alloy it also counts how the atoms share the space.", "Our own script averages the atoms' charges, and gives any maximum of the density on a bond between two like atoms of a non-metal or metalloid to those atoms.", "Electrons between the atoms, as in an electride, count as an atom's unless the density has a maximum there."], "values": {"mean_charges_e": {"Sc": 0.9, "Mg": -0.18}, "charges_of_unlike_sites_e": {"Mg1": 0.34, "Mg2": -0.13, "Mg3": -0.49}, "mean_basin_volumes_Å3": {"Sc": 18.6, "Mg": 23.7}}, "structure": {"cell": {"a": 4.444, "b": 13.188, "c": 4.672}, "sites": [["Sc", "2a", 0, 0, 0], ["Mg", "2c", 0.5, 0, 0.5], ["Mg", "4i", 0, 0.3292, 0], ["Mg", "4j", 0, 0.1644, 0.5]], "relaxed_in": "r²SCAN", "starting_structure": "a calculated one from the Alexandria database"}, "ground_state": {"method": "r²SCAN", "program": "our DFT code", "energy_above_hull_meV_per_atom": 9, "magnetic_order": "none"}, "run_times": {"this_property": ["Our DFT code, r²SCAN single point with Bader charges (6 atoms, 648 k-points): 17 s on 4 vCPUs (AMD EPYC)."]}}